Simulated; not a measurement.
{"formula": "Ca4Ru2O9", "space_group": "P2_1/c", "property": "vacancy", "of": {"defect": "O vacancy", "site": ["O", "4e", 0.1291, 0.0395, 0.8594], "charge": 0}, "method": {"name": "r²SCAN supercell, relaxed in a fixed cell", "program": "dft", "known_error": "In 25 pure metals the vacancy's energy was 0.3 eV from the measured one on average and up to 1.1 eV off, and O's in twelve oxides 0.8 eV and up to 1.9; no alloy or metallic compound was checked, and of magnetic compounds only two oxides, whose O vacancies were 0.3 and 0.9 eV too high."}, "notes": ["It is in an antiferromagnetic supercell of 120 atoms that repeats every 11.1 Å.", "In the compound the chemical potential of O is at most its element's, and wherever it is lower, the vacancy costs less by as much.", "Only the neutral defect was calculated, though in a crystal with a gap a charged one may cost less.", "An element's sites are numbered in the order in which the structure lists them.", "The remaining notes are on the crystal's structure and ground state.", "r²SCAN can choose the wrong magnetic order, or give one to a crystal that really has none."], "caution": "The crystal's structure or ground state is in some doubt; see the notes after the results.", "structure": {"cell": {"a": 13.525, "b": 5.683, "c": 9.541, "beta": 90.92}, "sites": [["Ca", "2a", 0, 0, 0], ["Ca", "2b", 0.5, 0, 0], ["Ca", "4e", 0.0799, 0.0596, 0.332], ["Ca", "4e", 0.2553, 0.5631, 0.512], ["Ca", "4e", 0.4085, 0.059, 0.6641], ["Ru", "4e", 0.1689, 0.5033, 0.1734], ["Ru", "4e", 0.3299, 0.0064, 0.3395], ["O", "4e", 0.0588, 0.1767, 0.6091], ["O", "4e", 0.0938, 0.717, 0.6499], ["O", "4e", 0.1291, 0.0395, 0.8594], ["O", "4e", 0.2151, 0.535, 0.9709], ["O", "4e", 0.2503, 0.2043, 0.2009], ["O", "4e", 0.2847, 0.7062, 0.2363], ["O", "4e", 0.3679, 0.2175, 0.9349], ["O", "4e", 0.4049, 0.6815, 0.966], ["O", "4e", 0.4403, 0.0367, 0.2191]], "relaxed_in": "r²SCAN", "starting_structure": "a guess, made by putting other elements into another crystal's structure, and relaxing or resizing it with learned potentials"}, "values": {"formation_energy_with_its_atom_put_in_its_element_eV": 3.51, "the_same_with_no_atom_moved_eV": 4.19, "element_as": "O₂ molecules", "change_of_net_moment_muB": 0.0}, "ground_state": {"method": "r²SCAN", "program": "dft", "energy_above_hull_meV_per_atom": 0, "magnetic_order": "antiferromagnetic"}, "notes_on_the_results": {"notes": ["Of the sites that DFT relaxed, the cheapest is O3.", "Relaxing moves the nearest atoms: 1 Ru by 0.27 Å inwards; 1 Ca by 0.05 Å inwards. The only distance that shortens by 0.4 Å or more, to under 3.6 Å, is Ca–O, from 3.96 to 3.50 Å.", "The crystal's gap in r²SCAN is 1.29 eV, and the vacancy leaves 1.0 electrons in it, about 0.6 eV above the valence band. Further filled levels lie up to about 0.1 eV above the valence band.", "A learned potential (PET-OMat) gave DFT its first guesses, and found no other low minimum by pushing the atoms around this vacancy. DFT also started from the undistorted crystal, and that gave the form that counts. Also relaxed: O7, 0.17 eV higher (its largest move is Ca's 0.28 Å and its highest filled level lies about 1.2 eV above the valence band); O3 from its first guess, 0.23 eV higher (its largest move is O's 0.37 Å and its highest filled level lies about 1.3 eV above the valence band); O8, 0.31 eV higher (its largest move is Ca's 0.24 Å and its highest filled level lies about 1.2 eV above the valence band); O2, 0.37 eV higher; O1, 0.44 eV higher; O9, 0.50 eV higher; O5, 0.75 eV higher; O4, 0.79 eV higher; O6, 0.82 eV higher.", "The remaining notes are on the crystal's structure and ground state.", "Without a U, the gap in r²SCAN of a compound with moments on an open d shell can be several times too narrow.", "The ground state leaves out spin–orbit coupling, which is strong on Ru, and can change or remove the moments, and with them the order and any gap."]}, "run_times": {"this_property": ["The learned potential PET-OMat, relaxations of a supercell with a vacancy (119 atoms, 9 defect positions): 3.7 min on 16 vCPUs (AMD EPYC).", "r²SCAN relaxation in a fixed cell, 11 runs (6 k-points, spin-polarised): from 1.7 min (119 atoms, 5 steps) to 7.5 min (119 atoms, 15 steps) on 16 vCPUs (AMD EPYC), summing to 35 min.", "r²SCAN single point, 22 runs (spin-polarised): from 34 s (60 atoms, 12 k-points) to 3.1 min (119 atoms, 16 k-points) on 16 vCPUs (AMD EPYC), summing to 36 min.", "Together these used 20 vCPU-hours.", "Its runs, timed or not, include those on the perfect crystal, but not any shared ones behind its element's energy."]}}